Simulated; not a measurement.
{"material": "amorphous SiO₂/largely crystalline HfO₂ with an oxide layer of 50% Al and 50% Eu", "family": "dipole layers between amorphous silica and largely crystalline hafnia", "design": {"dopant": "Eu", "codopant": "Al", "share": 50}, "added_cations_1e14_per_cm2": {"Al": 3.63, "Eu": 3.63}, "method": "Learned potentials made this structure. NEP89 quenched the two films, and PET-MAD relaxed them, and then, with every mass set to 25 u, melted the middle of the stack at 5000 K, held it at 3200 K for 4.5 ps, cooled it to 1400 K in 9 ps and then to 100 K, and relaxed it. r²SCAN in VASP at 420 eV (PAW, Γ point, dipole correction) then relaxed it for up to 12 steps, towards 0.12 eV/Å. Atoms tagged 0 stayed where the potentials put them, and those tagged 2 moved as one body. A threshold shift is the vacuum step of a blank, which is the same stack with a layer of HfO₂, less this stack's. The learned potential is poor for open 4f shells, so it melted Y in place of Eu, and only the DFT relaxation tells the two apart. There Eu is trivalent, with its 4f electrons held in the core, so their levels are left out of the gap. Our DFT code has no PAW file of Eu, Gd or Yb with 4f in the core, so VASP calculated these cells. The undoped ones are our DFT code's.", "check_against_measurements": "This method missed its check: for six elements, differences between mean shifts were 0.32 V off, where 0.25 was allowed and predicting no change gives 0.44. That supports a large change's direction, and not its size. The other quantities are unchecked. Measured with Al alone, in other stacks: +40 mV for each 10¹⁴/cm² (Suarez-Segovia et al., IEEE Electron Device Letters), and +0.12 V for 0.56 nm of its oxide (Zheng et al., IEEE Transactions on Electron Devices, 2022). No measured shift was compared for Eu.", "limits": "There is no silicon channel, gate metal or fixed charge, and the layer was put at the interface by hand. The potentials have no explicit long-range electrostatics. PET-MAD's energies favour large dipoles more than r²SCAN's do, so it probably exaggerates differences between layers. The slab's free faces can set its gap. The melt's height is fixed by an assumed volume for each oxide, which the added thickness mostly repeats.", "note": "This is one small glass. Its step scatters from glass to glass by 0.6 to 1.2 V, depending on the layer, so only the mean of many is a prediction. A state's shares are of its weight inside VASP's PAW spheres, and another division would give other shares.", "zero_of_the_shifts": "The blank only adds HfO₂ to HfO₂, which should shift nothing, yet its vacuum step lies 0.26 ± 0.05 V from that of the stack with no layer, for an unknown cause. So the zero of these shifts is unsure by about that much, and those from the blank were mostly more negative than the measured ones. This layer's mean shift is negative from the blank and positive from the stack with no layer, so the calculation doesn't show which way it moves a threshold.", "threshold_shift_of_all_cells_V": {"mean": -0.202, "standard_error": 0.072, "cells": 128, "mean_from_the_stack_with_no_layer": 0.062}, "r2SCAN": {"vacuum_step_hafnia_less_silica_eV": -0.5, "slab_gap_eV": 4.413, "highest_filled_state_shares": {"Si": 0.0, "O": 0.94, "Hf": 0.04, "Eu": 0.01, "Al": 0.01}, "lowest_empty_state_shares": {"Si": 0.0, "O": 0.14, "Hf": 0.86, "Eu": 0.0, "Al": 0.0}, "threshold_shift_V": -0.748, "largest_force_left_eV_per_angstrom": 0.077, "dopants": {"Al": {"effective_coordination_number": 4.29, "oxygen_bond_angstrom": 1.803, "share_of_its_oxygens_on_Si": 0.06, "share_of_its_oxygens_on_Hf": 0.75}, "Eu": {"effective_coordination_number": 4.83, "oxygen_bond_angstrom": 2.287, "share_of_its_oxygens_on_Si": 0.58, "share_of_its_oxygens_on_Hf": 0.32}}, "Si_O_Si_bridges": 43, "oxygens_on_one_Si": 10, "O_O_bonds": 0}, "structure_from_the_learned_potentials": {"cell_angstrom": [10.5, 10.5, 29.0], "elements": "Si O O O O O O Si O Si O O Si O Si Si O O O O O O O Si O Si Si Si O Si O O Si O Si O O O Si Si O O O O O O Si Si O O O O O O Si Si O O O O O Si Si O O O O Si O Si O Si Hf O O Hf O O Hf Hf Hf O O Hf O O Hf O O O O O O Hf Hf O O Hf O O O O O O O O Hf O O Hf O O Hf Hf O O Hf O O O O O O Hf O Hf O O O Hf O O O Hf Hf Hf Hf O O O O O Hf Hf O Eu Eu Al O Al O O Eu O O O O Al O Al O Eu O O", "tags": "11101010101011101001100101010110001111101001011000011100110100110100000121111222111222112121221211121112111222122122121122212111121221212121222211111111111111111111", "positions_angstrom": [[8.921, 4.35, 11.7], [4.445, 10.432, 11.272], [1.935, 4.602, 13.547], [4.388, 4.452, 6.256], [4.34, 5.52, 12.817], [7.135, 4.186, 6.189], [10.085, 0.507, 10.303], [8.097, 5.47, 6.564], [7.366, 4.265, 12.038], [2.338, 1.19, 6.0], [6.322, 1.328, 9.997], [5.652, 2.505, 7.633], [5.812, 6.342, 9.233], [7.255, 6.763, 9.806], [2.749, 5.317, 12.344], [0.326, 8.301, 8.625], [4.427, 10.101, 16.63], [5.387, 7.601, 8.234], [7.51, 8.94, 7.167], [6.355, 1.361, 12.628], [6.76, 6.923, 12.809], [2.685, 3.723, 7.968], [7.8, 0.941, 7.758], [0.073, 1.978, 10.619], [9.202, 10.196, 5.612], [6.002, 0.418, 11.323], [0.176, 9.542, 5.943], [0.415, 4.588, 14.145], [9.549, 5.746, 5.863], [2.733, 2.575, 11.44], [2.07, 6.675, 11.808], [5.148, 8.707, 5.972], [6.307, 1.23, 8.405], [0.181, 9.492, 7.557], [3.783, 9.538, 12.453], [9.817, 4.764, 12.981], [9.373, 7.861, 9.318], [3.71, 2.3, 12.727], [8.722, 6.295, 9.406], [5.132, 10.328, 6.228], [9.369, 2.889, 11.156], [1.743, 5.409, 6.028], [5.978, 4.854, 8.47], [1.263, 1.982, 11.795], [0.517, 6.892, 7.835], [3.22, 1.98, 9.98], [5.297, 6.795, 12.196], [0.481, 6.482, 6.261], [0.49, 7.967, 5.475], [2.345, 2.781, 5.543], [3.814, 0.568, 5.683], [4.966, 6.422, 10.604], [1.318, 8.443, 9.889], [2.788, 4.18, 11.185], [2.765, 4.144, 6.398], [6.256, 7.944, 6.903], [9.398, 5.459, 10.58], [5.229, 3.542, 18.208], [8.501, 5.274, 8.14], [4.685, 2.223, 15.042], [6.557, 0.323, 5.565], [7.849, 10.387, 6.496], [3.572, 1.386, 14.196], [2.186, 9.311, 12.214], [1.267, 0.123, 5.371], [0.803, 2.664, 9.347], [5.297, 0.058, 7.854], [2.272, 2.344, 8.713], [1.971, 1.234, 7.584], [5.749, 4.013, 7.079], [7.004, 6.656, 6.284], [1.316, 8.094, 11.53], [9.865, 2.149, 23.194], [4.728, 0.649, 19.309], [8.867, 0.004, 13.315], [0.548, 5.787, 19.421], [6.917, 10.0, 15.024], [3.467, 3.898, 23.621], [2.025, 7.396, 22.099], [4.616, 5.646, 23.187], [6.145, 2.144, 19.429], [6.579, 6.19, 17.824], [4.101, 8.622, 18.875], [9.864, 5.648, 23.203], [5.865, 5.647, 21.602], [5.907, 0.396, 23.568], [0.866, 2.104, 19.292], [8.44, 6.987, 16.067], [8.716, 7.399, 23.629], [6.898, 9.609, 11.402], [8.719, 0.405, 23.629], [7.432, 2.363, 14.88], [8.717, 3.897, 23.624], [4.614, 9.144, 23.193], [0.436, 9.138, 19.501], [0.615, 9.141, 21.617], [10.392, 8.711, 15.129], [9.13, 2.954, 16.388], [0.367, 5.871, 15.092], [0.658, 3.9, 23.567], [6.843, 7.448, 19.953], [6.909, 9.192, 17.786], [9.388, 0.878, 16.291], [3.143, 9.145, 21.805], [9.601, 5.854, 18.005], [2.132, 1.694, 17.853], [0.03, 7.212, 16.4], [8.394, 2.149, 21.805], [0.659, 0.398, 23.567], [7.28, 7.398, 22.096], [1.537, 6.464, 17.718], [3.467, 7.396, 23.62], [9.866, 9.148, 23.204], [5.65, 5.42, 19.374], [8.394, 9.15, 21.818], [3.139, 5.647, 21.804], [6.008, 3.12, 16.341], [0.622, 2.147, 21.612], [1.471, 3.98, 19.895], [7.24, 0.369, 19.89], [0.613, 5.651, 21.615], [3.146, 2.145, 21.811], [5.908, 3.903, 23.568], [8.487, 0.176, 17.942], [3.468, 0.394, 23.624], [5.773, 9.314, 19.543], [1.763, 8.996, 17.926], [1.874, 0.238, 19.984], [5.766, 4.761, 15.197], [7.282, 0.399, 22.101], [9.712, 7.439, 19.909], [8.392, 5.649, 21.814], [5.907, 7.393, 23.563], [8.254, 7.296, 18.408], [7.278, 3.9, 22.095], [3.154, 0.027, 18.078], [4.614, 2.146, 23.2], [9.94, 2.904, 18.171], [5.868, 2.153, 21.617], [6.982, 3.885, 20.034], [0.658, 7.399, 23.577], [5.868, 9.142, 21.61], [2.029, 3.896, 22.095], [2.031, 0.395, 22.096], [1.783, 7.418, 20.023], [8.966, 9.492, 11.13], [7.958, 8.188, 14.229], [5.827, 9.192, 16.159], [4.448, 8.103, 12.588], [6.816, 5.99, 16.061], [4.064, 10.379, 13.803], [2.09, 1.251, 14.706], [5.807, 3.601, 13.255], [9.514, 8.83, 17.823], [6.079, 7.577, 15.525], [10.329, 8.152, 12.111], [7.184, 1.801, 17.645], [2.856, 7.384, 18.572], [0.004, 3.269, 14.999], [7.422, 0.829, 13.983], [7.721, 4.319, 16.557], [0.203, 0.24, 14.594], [9.922, 0.427, 19.292], [3.904, 6.018, 18.998]]}, "structure_after_r2SCAN": {"cell_angstrom": [10.5, 10.5, 29.0], "elements": "Si O O O O O O Si O Si O O Si O Si Si O O O O O O O Si O Si Si Si O Si O O Si O Si O O O Si Si O O O O O O Si Si O O O O O O Si Si O O O O O Si Si O O O O Si O Si O Si Hf O O Hf O O Hf Hf Hf O O Hf O O Hf O O O O O O Hf Hf O O Hf O O O O O O O O Hf O O Hf O O Hf Hf O O Hf O O O O O O Hf O Hf O O O Hf O O O Hf Hf Hf Hf O O O O O Hf Hf O Eu Eu Al O Al O O Eu O O O O Al O Al O Eu O O", "tags": "11101010101011101001100101010110001111101001011000011100110100110100000121111222111222112121221211121112111222122122121122212111121221212121222211111111111111111111", "positions_angstrom": [[8.821, 4.27, 11.627], [4.286, 10.391, 11.234], [1.738, 4.551, 13.572], [4.388, 4.452, 6.256], [4.14, 5.471, 12.782], [7.135, 4.186, 6.189], [10.008, 0.457, 10.174], [8.097, 5.47, 6.564], [7.25, 4.168, 11.856], [2.338, 1.19, 6.0], [6.289, 1.238, 10.001], [5.652, 2.505, 7.633], [5.789, 6.333, 9.234], [7.231, 6.768, 9.81], [2.548, 5.253, 12.36], [0.326, 8.301, 8.625], [4.147, 9.974, 16.622], [5.387, 7.601, 8.234], [7.51, 8.94, 7.167], [6.197, 1.286, 12.61], [6.578, 6.73, 12.817], [2.685, 3.723, 7.968], [7.8, 0.941, 7.758], [0.01, 1.913, 10.535], [9.202, 10.196, 5.612], [5.855, 0.34, 11.311], [0.176, 9.542, 5.943], [0.213, 4.456, 14.155], [9.549, 5.746, 5.863], [2.622, 2.512, 11.442], [1.902, 6.621, 11.817], [5.148, 8.707, 5.972], [6.307, 1.23, 8.405], [0.181, 9.492, 7.557], [3.658, 9.49, 12.436], [9.636, 4.64, 12.973], [9.356, 7.835, 9.28], [3.576, 2.245, 12.738], [8.7, 6.285, 9.411], [5.132, 10.328, 6.228], [9.313, 2.835, 11.06], [1.743, 5.409, 6.028], [5.978, 4.854, 8.47], [1.169, 1.852, 11.733], [0.517, 6.892, 7.835], [3.206, 1.986, 9.987], [5.126, 6.712, 12.173], [0.481, 6.482, 6.261], [0.49, 7.967, 5.475], [2.345, 2.781, 5.543], [3.814, 0.568, 5.683], [4.89, 6.36, 10.566], [1.285, 8.421, 9.909], [2.58, 4.12, 11.203], [2.765, 4.144, 6.398], [6.256, 7.944, 6.903], [9.352, 5.432, 10.585], [4.97, 3.474, 18.175], [8.501, 5.274, 8.14], [4.531, 2.137, 15.062], [6.557, 0.323, 5.565], [7.849, 10.387, 6.496], [3.442, 1.313, 14.191], [2.06, 9.257, 12.255], [1.267, 0.123, 5.371], [0.785, 2.644, 9.312], [5.297, 0.058, 7.854], [2.272, 2.344, 8.713], [1.971, 1.234, 7.584], [5.749, 4.013, 7.079], [7.004, 6.656, 6.284], [1.195, 8.059, 11.544], [9.538, 2.08, 23.149], [4.456, 0.587, 19.245], [8.66, -0.057, 13.295], [0.265, 5.701, 19.402], [6.68, 9.948, 15.021], [3.14, 3.829, 23.575], [1.698, 7.327, 22.054], [4.289, 5.577, 23.141], [5.858, 2.072, 19.392], [6.343, 6.091, 17.807], [3.79, 8.579, 18.91], [9.536, 5.579, 23.157], [5.538, 5.578, 21.556], [5.58, 0.327, 23.523], [0.576, 2.014, 19.256], [8.201, 6.901, 16.072], [8.388, 7.33, 23.584], [6.696, 9.493, 11.431], [8.392, 0.336, 23.583], [7.24, 2.309, 14.849], [8.389, 3.828, 23.579], [4.287, 9.074, 23.147], [0.146, 9.065, 19.465], [0.288, 9.072, 21.572], [10.155, 8.567, 15.118], [8.895, 2.86, 16.34], [0.098, 5.69, 15.157], [0.331, 3.831, 23.522], [6.538, 7.382, 19.913], [6.626, 9.124, 17.76], [9.117, 0.787, 16.28], [2.816, 9.076, 21.76], [9.32, 5.772, 18.015], [1.822, 1.578, 17.812], [-0.235, 7.085, 16.405], [8.067, 2.08, 21.76], [0.332, 0.329, 23.522], [6.953, 7.329, 22.05], [1.253, 6.383, 17.716], [3.14, 7.327, 23.574], [9.539, 9.078, 23.159], [5.377, 5.362, 19.343], [8.066, 9.081, 21.772], [2.812, 5.578, 21.758], [5.793, 3.071, 16.344], [0.295, 2.078, 21.566], [1.164, 3.892, 19.868], [6.941, 0.299, 19.855], [0.286, 5.582, 21.57], [2.819, 2.076, 21.765], [5.581, 3.834, 23.522], [8.203, 0.099, 17.919], [3.141, 0.325, 23.578], [5.487, 9.249, 19.51], [1.482, 8.913, 17.898], [1.574, 0.157, 19.947], [5.545, 4.705, 15.193], [6.954, 0.33, 22.055], [9.421, 7.381, 19.884], [8.065, 5.58, 21.769], [5.58, 7.324, 23.518], [7.989, 7.226, 18.401], [6.951, 3.83, 22.05], [2.876, -0.063, 18.062], [4.287, 2.077, 23.154], [9.68, 2.815, 18.123], [5.541, 2.084, 21.571], [6.681, 3.816, 20.005], [0.33, 7.33, 23.532], [5.541, 9.073, 21.565], [1.702, 3.827, 22.049], [1.703, 0.326, 22.051], [1.483, 7.346, 19.994], [8.808, 9.47, 11.065], [7.764, 8.116, 14.189], [5.576, 9.12, 16.133], [4.324, 8.051, 12.533], [6.588, 5.922, 16.052], [3.975, 10.321, 13.78], [1.961, 1.159, 14.683], [5.707, 3.575, 13.22], [9.235, 8.76, 17.806], [5.856, 7.511, 15.504], [10.199, 8.14, 12.092], [6.924, 1.74, 17.617], [2.568, 7.324, 18.557], [-0.197, 3.1, 14.957], [7.224, 0.759, 13.988], [7.51, 4.24, 16.513], [0.029, 0.147, 14.605], [9.635, 0.354, 19.257], [3.648, 5.978, 18.954]]}, "run_times": ["melt and quench of 2 cells with the learned potential PET-MAD, 64 runs (164 atoms): 2,429 to 6,359 s each on 4 vCPUs (AMD EPYC, Intel Xeon).", "r²SCAN relaxation in VASP, 128 runs (164 atoms): 1,006 to 4,947 s each on 16 vCPUs (AMD EPYC, Intel Xeon).", "HSE06 single point in VASP, 4 runs (164 atoms): 1,212 to 1,855 s each on 16 vCPUs (AMD EPYC)."]}